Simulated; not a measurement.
{"material": "amorphous Ge₄₄Si₂₂Se₃₄", "nominal_atomic_percent": {"Ge": 44.0, "Se": 34.0, "Si": 22.0}, "how_its_cells_were_made": "A learned potential (a NEP) cooled 6 melts of about 100 atoms (starting temperature 1200 K) at 0.7 K/ps, under 0.3 GPa, and another, PET-MAD, annealed them. VASP, in r²SCAN+rVV10 without spin, then relaxed each glass's atoms and volume at 0 K. The melts were cooled under a load, which was chosen to bring six trial glasses near their measured densities. So fast a quench leaves more disorder than a real glass has, and the composition may really crystallise or unmix.", "cell": "Number 2 of 6. One cell's values scatter about the glass's.", "atoms_in_the_cell": {"Ge": 44, "Se": 34, "Si": 22}, "structure": {"method": "A learned potential's quench, last relaxed in r²SCAN+rVV10 by our DFT code.", "cubic_cell_side_angstrom": 13.52, "positions_angstrom": {"Ge": [[10.33, 2.18, 11.75], [6.07, 3.32, 12.34], [11.72, 10.07, 10.51], [2.85, 11.65, 0.16], [12.21, 13.19, 13.04], [9.06, 11.22, 2.59], [7.78, 5.68, 5.26], [2.23, 0.59, 13.32], [2.89, 3.8, 2.13], [6.03, 1.42, 0.37], [0.41, 6.74, 1.76], [10.88, 7.93, 9.67], [12.97, 0.5, 10.81], [2.04, 5.55, 5.17], [5.56, 12.58, 3.61], [8.73, 7.54, 10.83], [8.11, 3.11, 10.86], [13.03, 0.79, 6.94], [9.71, 0.26, 13.18], [10.62, 10.06, 12.69], [8.24, 11.58, 10.35], [4.57, 3.8, 10.44], [0.2, 0.5, 1.28], [1.12, 6.91, 10.94], [12.36, 2.54, 1.81], [3.8, 1.51, 1.51], [0.42, 4.35, 2.47], [4.55, 11.55, 11.89], [0.98, 10.09, 13.16], [8.95, 5.54, 7.49], [2.3, 4.73, 10.59], [8.02, 5.39, 9.82], [6.6, 9.08, 4.45], [7.32, 1.92, 8.77], [7.89, 13.25, 3.25], [4.91, 5.14, 7.04], [5.06, 2.78, 8.19], [8.3, 1.26, 1.41], [11.23, 12.36, 2.12], [3.97, 11.18, 2.29], [5.98, 11.19, 5.59], [8.96, 0.37, 5.38], [7.84, 12.25, 6.81], [9.4, 9.19, 6.56]], "Se": [[0.77, 1.13, 4.78], [10.85, 2.26, 3.59], [6.34, 5.02, 0.54], [5.61, 5.89, 9.48], [13.44, 4.66, 4.8], [7.27, 8.66, 7.75], [1.01, 3.74, 12.45], [10.33, 3.61, 7.0], [10.07, 5.76, 4.33], [3.71, 4.06, 4.41], [3.71, 7.21, 13.22], [4.16, 0.92, 3.82], [7.06, 3.4, 5.09], [1.71, 8.76, 9.53], [10.83, 7.25, 7.31], [2.65, 6.26, 7.31], [8.7, 7.15, 1.25], [7.46, 10.77, 0.74], [3.24, 12.96, 10.18], [5.26, 9.0, 2.35], [12.25, 11.55, 4.32], [10.96, 0.43, 9.4], [2.0, 11.03, 3.68], [11.71, 4.33, 9.94], [10.7, 3.64, 0.41], [3.94, 0.96, 7.1], [5.33, 9.4, 11.0], [1.42, 3.2, 8.9], [4.22, 10.76, 7.17], [2.18, 7.47, 3.63], [12.28, 8.31, 2.69], [6.02, 13.42, 11.98], [11.86, 6.71, 12.94], [0.59, 12.07, 7.52]], "Si": [[10.09, 7.6, 3.02], [9.12, 3.39, 2.28], [4.27, 5.63, 1.28], [1.44, 7.69, 13.25], [0.55, 12.86, 3.45], [9.85, 7.85, 12.94], [4.49, 6.92, 3.26], [12.34, 6.36, 10.72], [13.45, 2.88, 10.58], [10.41, 11.71, 9.41], [4.64, 12.69, 8.31], [8.96, 9.33, 4.13], [8.48, 2.35, 6.61], [8.84, 11.65, 12.65], [0.95, 12.38, 9.7], [6.94, 13.03, 8.89], [11.18, 12.98, 5.88], [7.42, 9.38, 9.98], [5.72, 7.05, 5.32], [0.57, 10.32, 10.77], [10.05, 11.35, 7.18], [12.37, 10.94, 0.44]]}}, "density": {"method": "The volume that VASP's r²SCAN+rVV10 gave after the learned potential's quench.", "known_error": "It was about 4% under the measured density in 32 chalcogenide glasses and films.", "g_per_cm3": 4.37}, "thermal_conductivity": {"method": "Calculated by the harmonic theory of Allen and Feldman, in r²SCAN+rVV10 without spin, by our plane-wave PAW DFT code. That relaxed the cell's atoms again at its volume, to 0.003 eV/Å, and found its force constants by perturbation theory, at 300 eV and Γ. They were interpolated to 4×4×4 wavevectors. The long-ranged forces of the Born charges are left out in this cell, where the filled and empty levels at that k-point, which may be a defect's, lie within 0.5 eV, and the levels there are smeared by 0.05 eV. A mode's diffusivity sums its couplings to the others by the heat flux, and we gave that sum's delta function a Gaussian's standard deviation of 0.56 meV, which is four spacings of the lower half of the modes. The modes have Bose–Einstein statistics, and the structure is frozen at every temperature. Anharmonicity, the long free paths of sound waves, any electrons' heat and a film's interfaces are left out.", "known_error": "It usually reads low, and it failed its check on changes. For about 35 chalcogenide glasses and films at room temperature, it gave a median of about 0.75 of the measured value, and 0.6 to 1.15 for eight in ten. Most bulk selenides read about 0.7, as did Ge₂Sb₂Te₅, the best-measured film, while one laboratory's films and two Te-rich glasses mostly read high. It followed the changes among bulk Ge–Ga–Se glasses, but among like tellurides it did worse than assuming none. Other temperatures are unchecked, and many such glasses soften or crystallise below 600 K.", "at_300_k_w_per_m_k": 0.258, "along_x_y_and_z_at_300_k_w_per_m_k": [0.255, 0.261, 0.256], "by_temperature_w_per_m_k": {"100 K": 0.218, "150 K": 0.24, "200 K": 0.25, "250 K": 0.255, "300 K": 0.258, "400 K": 0.261, "500 K": 0.262, "600 K": 0.263}}, "run_times": ["r²SCAN+rVV10 relaxation, perturbation theory and Allen–Feldman sums in our DFT code (100 atoms): 706 s on 16 vCPUs (AMD EPYC)."]}